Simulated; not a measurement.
{"material": "amorphous Al₀.₅Ge₀.₅O₁.₂₇N₀.₃₂ on GaN", "family": "amorphous insulators on GaN and silicon carbide", "design": {"channel": "GaN", "host": "Al", "guest": "Ge", "share": 0.5, "nitrogen": 0.2}, "what": "one cell of amorphous Al₀.₅Ge₀.₅O₁.₂₇N₀.₃₂", "formula": "Al23Ge23N15O58", "method": "Quenched from the melt with the learned potential PET-MAD, which also gave the vibrations, and relaxed with its cell in r²SCAN (our DFT code). The gap with vibrations is from one snapshot, so its difference from the gap at rest is noisy. A gap is at Γ. It passes over one filled level for every 20 anions, and up to as many empty ones that are spread over fewer than ten atoms. The optical permittivity is from r²SCAN in VASP.", "check_against_measurements": {"summary": "Barriers for holes were compared with 18 photoemission values from three groups, mostly of simple oxides on GaN. A change of insulator within one group's values was 0.63 eV off, against 1.03 eV for predicting no change, but among the metal oxides alone it was hardly better than predicting no change. Barriers for electrons failed the same check (1.6 eV off, no better than no change), and oxynitrides, the interface's own dipole and the other properties are unchecked.", "properties": {"barrier for holes": {"bar": "missed, with an error in a change of 0.63 eV, where 0.5 was allowed and predicting no change gives 1.03", "least_change_taken_as_resolved": "0.65 eV"}}, "failed": {"barrier for electrons": "an error in a change of 1.63 eV, against a bar of 0.50 and 1.60 for predicting no change"}}, "known_limit": "Against 12 measured cases on GaN and SiC, ten of this method's conduction edges were within about 0.8 eV, as often high as low. MgO's was about 3 eV too low, and that of an oxide of Al and Ti 1.5 eV too high. So a change in the barrier for electrons between insulators was no better than predicting none.", "caveats": ["By our own rule, a cell is partly crystallised if its cations' strongest Bragg peak is over half a perfect crystal's. Glassy ones have 0.15 to 0.4 of it, and some lie between.", "The hybrid's gaps of these glasses can miss those of real films by about 2 eV either way. Silica's is 9.9 eV against a measured 8.9 (Afanas'ev and Stesmans, 2000), and MgO's barriers on GaN are 2.3 eV for holes and 0.1 for electrons, against a measured 1.2 and 2.8 (Supardan and colleagues, 2019)."], "quench_ps": 14.7, "partly_crystallised": false, "density_g_cm3": 3.433, "optical_permittivity_zz": 2.912, "gap_ev": {"r2scan": 2.918, "hse06": 3.994, "dielectric_dependent_pbe0": 5.639, "dielectric_dependent_pbe0_with_vibrations": 5.308}, "cations": {"Al": {"anions_around": 4.217, "median_bond_angstrom": 1.808}, "Ge": {"anions_around": 4.043, "median_bond_angstrom": 1.791}}, "largest_force_left_ev_angstrom": 0.032, "structure_from_learned_potential": {"lattice_angstrom": [[11.867, 0.0, 0.0], [0.0, 11.867, 0.0], [0.0, 0.0, 11.867]], "sites_fractional": [["O", 0.4214, 0.7421, 0.4785], ["O", 0.4815, 0.5663, 0.8372], ["O", 0.1051, 0.4195, 0.5997], ["O", 0.6834, 0.3133, 0.3832], ["Al", 0.25, 0.0081, 0.9631], ["Al", 0.5264, 0.4587, 0.564], ["Al", 0.3832, 0.4635, 0.3295], ["Al", 0.9427, 0.9956, 0.53], ["O", 0.288, 0.5095, 0.4407], ["Ge", 0.3981, 0.6318, 0.7328], ["O", 0.6772, 0.4819, 0.563], ["Ge", 0.5831, 0.8416, 0.0436], ["Ge", 0.9691, 0.2551, 0.3945], ["N", 0.0298, 0.5484, 0.7921], ["Al", 0.8544, 0.0042, 0.7755], ["Ge", 0.1229, 0.8445, 0.1532], ["Al", 0.6688, 0.0376, 0.5923], ["O", 0.8914, 0.7281, 0.975], ["O", 0.3237, 0.584, 0.0512], ["Al", 0.0499, 0.6029, 0.2848], ["O", 0.8913, 0.3334, 0.4944], ["Al", 0.989, 0.0289, 0.0317], ["O", 0.0343, 0.8862, 0.0404], ["Al", 0.6234, 0.0595, 0.8434], ["O", 0.9798, 0.7289, 0.3619], ["O", 0.8778, 0.5424, 0.5918], ["Al", 0.2289, 0.9058, 0.3742], ["Ge", 0.3911, 0.8885, 0.1568], ["O", 0.738, 0.5104, 0.3322], ["O", 0.8896, 0.402, 0.9374], ["O", 0.3352, 0.9326, 0.8795], ["O", 0.5808, 0.916, 0.8078], ["O", 0.8194, 0.8607, 0.8017], ["Al", 0.9503, 0.8411, 0.9051], ["O", 0.466, 0.757, 0.1136], ["O", 0.1084, 0.32, 0.8961], ["N", 0.7018, 0.7201, 0.6651], ["O", 0.082, 0.5748, 0.4275], ["O", 0.9517, 0.5049, 0.2316], ["Ge", 0.7112, 0.8204, 0.5471], ["Ge", 0.7676, 0.7148, 0.0478], ["Ge", 0.6835, 0.7951, 0.7989], ["O", 0.7014, 0.8262, 0.1299], ["Ge", 0.8488, 0.784, 0.3246], ["N", 0.5135, 0.4743, 0.1803], ["O", 0.4462, 0.7717, 0.7155], ["O", 0.3959, 0.9561, 0.6403], ["O", 0.7285, 0.0691, 0.7363], ["Ge", 0.7617, 0.4792, 0.9367], ["N", 0.1108, 0.9339, 0.2745], ["Ge", 0.1158, 0.6791, 0.7707], ["Al", 0.4325, 0.6061, 0.1476], ["Ge", 0.1662, 0.2277, 0.9928], ["N", 0.978, 0.0992, 0.4206], ["N", 0.7498, 0.5599, 0.0679], ["O", 0.7984, 0.9576, 0.5485], ["O", 0.2532, 0.0155, 0.4653], ["O", 0.2073, 0.7638, 0.4275], ["Ge", 0.2899, 0.0548, 0.5989], ["Al", 0.0781, 0.9224, 0.6876], ["O", 0.4077, 0.3551, 0.9138], ["Ge", 0.0284, 0.449, 0.9068], ["O", 0.1154, 0.0854, 0.9764], ["Al", 0.4307, 0.9105, 0.7785], ["O", 0.8308, 0.6943, 0.2073], ["O", 0.3526, 0.8852, 0.293], ["N", 0.4976, 0.1393, 0.8146], ["O", 0.8852, 0.2599, 0.2738], ["O", 0.9182, 0.9993, 0.9087], ["Ge", 0.983, 0.019, 0.2892], ["O", 0.2565, 0.9103, 0.0847], ["N", 0.1072, 0.3247, 0.3775], ["O", 0.1867, 0.0189, 0.6951], ["Ge", 0.0126, 0.5209, 0.6414], ["Al", 0.7712, 0.4106, 0.4629], ["O", 0.6789, 0.0565, 0.9785], ["O", 0.3759, 0.6123, 0.2839], ["Al", 0.4635, 0.8384, 0.5708], ["O", 0.2985, 0.1567, 0.9691], ["O", 0.7529, 0.7441, 0.4283], ["N", 0.5153, 0.3595, 0.6881], ["O", 0.1649, 0.4942, 0.2212], ["O", 0.0825, 0.6608, 0.6204], ["Al", 0.0725, 0.7281, 0.483], ["Al", 0.7506, 0.5714, 0.6623], ["O", 0.5072, 0.4449, 0.4134], ["Ge", 0.4901, 0.2077, 0.6766], ["Al", 0.3212, 0.6622, 0.4157], ["Al", 0.4332, 0.2117, 0.9343], ["Al", 0.7428, 0.2383, 0.265], ["O", 0.326, 0.343, 0.2673], ["N", 0.1286, 0.6982, 0.179], ["N", 0.5146, 0.2194, 0.0653], ["Ge", 0.5995, 0.097, 0.0987], ["Al", 0.6128, 0.4257, 0.3025], ["O", 0.1415, 0.2648, 0.13], ["N", 0.5031, 0.9682, 0.0867], ["Ge", 0.5037, 0.4209, 0.8261], ["N", 0.5937, 0.9103, 0.5513], ["N", 0.0667, 0.8177, 0.8031], ["O", 0.9522, 0.0793, 0.159], ["O", 0.6249, 0.4025, 0.9416], ["O", 0.6885, 0.3483, 0.1737], ["Al", 0.1527, 0.4487, 0.4642], ["Ge", 0.1816, 0.3438, 0.249], ["O", 0.0894, 0.5334, 0.0068], ["O", 0.2599, 0.647, 0.7828], ["O", 0.4321, 0.5613, 0.6119], ["Ge", 0.1888, 0.583, 0.1006], ["O", 0.5873, 0.156, 0.5792], ["O", 0.8625, 0.927, 0.3107], ["Ge", 0.5641, 0.3616, 0.0871], ["Ge", 0.8159, 0.5405, 0.2072], ["O", 0.3515, 0.1867, 0.6185], ["O", 0.9628, 0.0221, 0.6789], ["O", 0.0355, 0.8718, 0.5457], ["O", 0.6787, 0.1141, 0.2191], ["O", 0.7434, 0.5363, 0.805], ["N", 0.6472, 0.7461, 0.9391]]}, "structure_after_r2scan": {"lattice_angstrom": [[12.184, -0.031, 0.138], [-0.031, 11.527, -0.066], [0.138, -0.066, 11.812]], "sites_fractional": [["O", 0.4127, 0.7508, 0.4763], ["O", 0.4793, 0.5739, 0.8423], ["O", 0.0956, 0.4159, 0.6025], ["O", 0.6728, 0.3071, 0.3801], ["Al", 0.2462, 0.0016, 0.9513], ["Al", 0.5335, 0.4619, 0.5649], ["Al", 0.3787, 0.4595, 0.3439], ["Al", 0.9427, 0.0001, 0.536], ["O", 0.2827, 0.5106, 0.452], ["Ge", 0.4027, 0.6411, 0.7348], ["O", 0.6818, 0.4828, 0.5593], ["Ge", 0.5762, 0.8229, 0.0467], ["Ge", 0.961, 0.2602, 0.3933], ["N", 0.0366, 0.5546, 0.7981], ["Al", 0.8553, 0.0119, 0.7811], ["Ge", 0.1213, 0.8472, 0.1528], ["Al", 0.6752, 0.0391, 0.5927], ["O", 0.8862, 0.731, 0.9757], ["O", 0.3152, 0.564, 0.0525], ["Al", 0.0496, 0.6017, 0.2888], ["O", 0.8817, 0.3405, 0.4929], ["Al", 0.9922, 0.0337, 0.033], ["O", 0.0308, 0.8863, 0.0445], ["Al", 0.629, 0.0621, 0.8433], ["O", 0.9814, 0.7329, 0.3653], ["O", 0.8858, 0.5587, 0.6004], ["Al", 0.2274, 0.9135, 0.371], ["Ge", 0.3836, 0.8854, 0.1458], ["O", 0.7337, 0.5064, 0.3259], ["O", 0.8919, 0.3917, 0.9264], ["O", 0.3402, 0.9292, 0.8741], ["O", 0.5893, 0.9158, 0.8084], ["O", 0.8216, 0.8634, 0.8024], ["Al", 0.9485, 0.8438, 0.9061], ["O", 0.4514, 0.7454, 0.1046], ["O", 0.1108, 0.3189, 0.8913], ["N", 0.7032, 0.7188, 0.6664], ["O", 0.0814, 0.5768, 0.4314], ["O", 0.9502, 0.5006, 0.2445], ["Ge", 0.7135, 0.8177, 0.5473], ["Ge", 0.7656, 0.71, 0.0506], ["Ge", 0.6882, 0.795, 0.801], ["O", 0.6812, 0.8013, 0.1429], ["Ge", 0.8541, 0.7842, 0.3241], ["N", 0.5125, 0.4706, 0.1765], ["O", 0.4511, 0.7828, 0.714], ["O", 0.4019, 0.9675, 0.6344], ["O", 0.7334, 0.077, 0.7371], ["Ge", 0.7662, 0.4705, 0.9339], ["N", 0.1113, 0.9407, 0.2747], ["Ge", 0.1238, 0.6868, 0.773], ["Al", 0.4209, 0.5935, 0.1473], ["Ge", 0.1703, 0.2276, 0.9868], ["N", 0.971, 0.1024, 0.4221], ["N", 0.7594, 0.55, 0.0678], ["O", 0.8023, 0.9571, 0.5504], ["O", 0.2543, 0.0262, 0.4633], ["O", 0.2043, 0.7696, 0.4266], ["Ge", 0.2934, 0.0619, 0.5974], ["Al", 0.0793, 0.9333, 0.6905], ["O", 0.4156, 0.3524, 0.9144], ["Ge", 0.0282, 0.4476, 0.9066], ["O", 0.1172, 0.0826, 0.9698], ["Al", 0.4431, 0.9343, 0.7764], ["O", 0.8392, 0.6939, 0.2044], ["O", 0.3446, 0.8882, 0.2832], ["N", 0.4949, 0.1235, 0.809], ["O", 0.873, 0.2633, 0.2771], ["O", 0.9171, 0.0053, 0.9141], ["Ge", 0.984, 0.0224, 0.2892], ["O", 0.252, 0.907, 0.0763], ["N", 0.1, 0.3226, 0.378], ["O", 0.1908, 0.0266, 0.6954], ["Ge", 0.0138, 0.5277, 0.6475], ["Al", 0.762, 0.4057, 0.4518], ["O", 0.6812, 0.0612, 0.9772], ["O", 0.3691, 0.6063, 0.2867], ["Al", 0.4675, 0.8431, 0.5683], ["O", 0.2975, 0.1538, 0.9594], ["O", 0.7594, 0.7407, 0.4274], ["N", 0.523, 0.3617, 0.6906], ["O", 0.1612, 0.4914, 0.2265], ["O", 0.0915, 0.6659, 0.6233], ["Al", 0.0728, 0.7327, 0.4855], ["Al", 0.7558, 0.5693, 0.6616], ["O", 0.506, 0.4457, 0.4146], ["Ge", 0.4931, 0.2071, 0.6748], ["Al", 0.3151, 0.6667, 0.4171], ["Al", 0.4327, 0.2037, 0.9322], ["Al", 0.736, 0.2306, 0.2622], ["O", 0.3206, 0.3384, 0.2792], ["N", 0.1283, 0.6976, 0.18], ["N", 0.5103, 0.2106, 0.0629], ["Ge", 0.5959, 0.0889, 0.0977], ["Al", 0.6076, 0.4232, 0.2966], ["O", 0.1525, 0.2633, 0.1269], ["N", 0.5029, 0.958, 0.082], ["Ge", 0.5088, 0.4257, 0.8287], ["N", 0.5996, 0.91, 0.549], ["N", 0.07, 0.8274, 0.8077], ["O", 0.9636, 0.0922, 0.1613], ["O", 0.6271, 0.3986, 0.9389], ["O", 0.6808, 0.3384, 0.1698], ["Al", 0.1481, 0.4476, 0.4685], ["Ge", 0.1815, 0.339, 0.2525], ["O", 0.0764, 0.5233, 0.021], ["O", 0.2642, 0.6512, 0.7802], ["O", 0.4422, 0.5672, 0.614], ["Ge", 0.1831, 0.5763, 0.1017], ["O", 0.5927, 0.1577, 0.5782], ["O", 0.8641, 0.9286, 0.2945], ["Ge", 0.5625, 0.3557, 0.0829], ["Ge", 0.8217, 0.5362, 0.2068], ["O", 0.3576, 0.1968, 0.6182], ["O", 0.9638, 0.0317, 0.6841], ["O", 0.0367, 0.8782, 0.5497], ["O", 0.6733, 0.1026, 0.2175], ["O", 0.7465, 0.5305, 0.8038], ["N", 0.6533, 0.7395, 0.9399]]}, "run_times": ["r²SCAN and HSE06 on the channel's crystal in our DFT code (4 atoms): 11 s on 16 vCPUs (Intel Xeon).", "melt, quench and vibrations of the glass with PET-MAD, 6 runs (119 atoms): 2,036 to 2,453 s each on 4 vCPUs (AMD EPYC).", "r²SCAN relaxation of the glass in our DFT code, 6 runs (119 atoms): 156 to 549 s each on 16 vCPUs (AMD EPYC, Intel Xeon).", "levels of the glass in our DFT code, once with HSE06 and twice with dielectric-dependent PBE0, 6 runs (119 atoms): 254 to 769 s each on 16 vCPUs (AMD EPYC, Intel Xeon).", "melt and quench of the insulator on the channel with PET-MAD, 10 runs (306 atoms): 815 to 2,734 s each on 16 vCPUs (AMD EPYC, Intel Xeon).", "r²SCAN relaxation of the stack in our DFT code, 10 runs (396 atoms): 399 to 2,126 s each on 16 vCPUs (AMD EPYC, Intel Xeon)."]}